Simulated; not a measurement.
{"formula": "NaTlCeCl6", "space_group": "P-31c", "property": "spin–orbit splittings at the band edges", "method": {"name": "r²SCAN with spin–orbit coupling", "program": "dft", "known_error": "In our tests on 11 semiconductors with no atom heavier than tellurium, r²SCAN's split-off energies were typically 5% under the measured ones (in Carrier and Wei, arXiv:cond-mat/0403409), while its gaps are usually too narrow, and its spin splittings have had only one test against measurement (Sakano et al., arXiv:1205.3005)."}, "notes": ["The bands, and so the gap, were made self-consistent with spin–orbit coupling, with no atom moved.", "The crystal has an inversion, which with time reversal keeps every level twofold, so no band's spins are split.", "The remaining notes are on the crystal's structure and ground state.", "Without spin–orbit coupling, the gap in r²SCAN+rVV10 of a halide of Tl or Pb is typically about 10% too narrow."], "structure": {"cell": {"a": 7.074, "c": 12.886}, "sites": [["Na", "2c", "1/3", "2/3", 0.25], ["Tl", "2b", 0, 0, 0], ["Ce", "2d", "2/3", "1/3", 0.25], ["Cl", "12i", 0.015, 0.3772, 0.6329]], "relaxed_in": "r²SCAN+rVV10", "starting_structure": "a calculated one from the Alexandria database"}, "values": {"r²SCAN_gap_without_the_coupling_eV": 0.97, "r²SCAN_gap_with_the_coupling_eV": 0.88, "valence_top_at": "Γ", "conduction_bottom_at": "M", "valence_spin_splitting_meV": 0, "valence_spin_splitting_coefficient_α_eV_Å": 0, "conduction_spin_splitting_meV": 0, "conduction_spin_splitting_coefficient_α_eV_Å": 0}, "ground_state": {"method": "r²SCAN+rVV10", "program": "dft", "energy_above_hull_meV_per_atom": 36, "magnetic_order": "none"}, "notes_on_the_results": {"notes": ["Without the coupling, neither edge is a threefold level that lies clear of the other bands, so no split-off energy is given."]}, "run_times": {"this_property": ["r²SCAN single point, 2 runs (18 atoms): 21 s (32 k-points) and 27 s (75 k-points) on 4 vCPUs (Intel Xeon).", "r²SCAN single point with band energies (18 atoms, 48 k-points, bands at 51 k-points): 34 s on 16 vCPUs (Intel Xeon).", "r²SCAN single point with band energies (18 atoms, 48 k-points, bands at 9 k-points): 24 s on 4 vCPUs (Intel Xeon).", "r²SCAN+SOC single point with band energies (18 atoms, 48 k-points, with a search for the band edges over many further k-points): 15 s on 16 vCPUs (AMD EPYC).", "Together these used 18 vCPU-minutes."]}}